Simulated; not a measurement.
{"property": "formation energy and charge levels of a defect in a 2D semiconductor or insulator", "host": "monolayer h-BN (honeycomb)", "formula": "BN", "defect": "Sn on a site of B beside P on a site of N", "symbol": "Sn_B–P_N", "series": ["Atoms on a site of B, beside P on a site of N, in monolayer h-BN, with what is put in changing", "Monolayers with Sn on the site of a cation beside P on the site of an anion, with the host changing"], "method": "Plane-wave PAW DFT in our DFT code, on a free-standing monolayer that repeats only in its plane, with no symmetry and no vibrations. r²SCAN+rVV10 made 81 rough relaxations in a cell of 50 sites at one k-point, from different sites, remade bonds, random moves and net spins, and from the lowest neutral shapes among 120 relaxations in a learned potential. The search had no starts from the learned potential PET-MAD. In 3,051 other cases its starts gave a neutral form over 0.1 eV (4% of a typical gap) below the other first starts' in 1.0%, and such a form of another defect in 2.4%. That test covered only neutral states. r²SCAN+rVV10 relaxed the lowest few at each charge in the main cell of 162 sites at Γ, and HSE06, which has no dispersion here, relaxed the lowest few of those, and each charge's shape at the next. r²SCAN+rVV10 also tried HSE06's lowest. rev-vdW-DF2 relaxed only r²SCAN+rVV10's lowest, or failing that HSE06's. Each of these three functionals has its own lattice, which is held. Forces were brought under 0.025 eV/Å. The charges from −2 to +2 were tried. The screened hybrid is a single point on HSE06's structure. It is r²SCAN with a share of exact exchange that follows the sheet's calculated screening, from 18% at short range to 100% at long range. Spin–orbit coupling is only in the values that name it, which are single points with any moment along the normal. Each listed charge's lowest state in the main cell was tested by our DFT code's search for lower electronic states. A charged cell is corrected to a lone defect by our own form of the dielectric-slab correction (after Komsa and others, Phys. Rev. X 4, 031044), with r²SCAN+rVV10's static polarisabilities and the far atoms' potentials.", "lab_check_and_known_error": "This kind missed its lab check for levels, sites and ionisation energies, and passed it for the type of doping. The levels were measured by tunnelling in Mo and W dichalcogenides on substrates, while these sheets are free, and are themselves uncertain by 0.1 to 0.35 eV. With spin–orbit shifts added, HSE06's one-electron levels missed 21 measured depths by 0.30 eV on average (14% of the gap, against a mark of 10%), mostly by being shallower, and ordered 87% of clearly different pairs rightly. Its charge transition levels missed 12 by 0.29 eV (15%), the screened hybrid's by 0.27 (14%), and both ordered only 55% rightly. HSE06 had the measured type of doping in 24 of 26 cases, and the site, shape or spin in 10 of 14, some of them measured on thicker crystals, and two hosts' ionisation energies missed by 3% on average. Before doubtful measurements were set aside those were 25 of 29, 10 of 15 and, for three hosts, 6%. No formation energy was checked against a measurement. In r²SCAN+rVV10, and mostly in Mo and W dichalcogenides, a cell about twice as large moved formation energies and levels by 0.02 eV on average (under 1% of the mean energy or gap), though a shallow carrier's can move by 0.2. In that functional VASP repeated 49 formation energies to 0.02 eV on average (0.7% of their mean size), and 99 levels to under 0.01 eV (0.3% of the gap). In 59 cases from across this kind, a search with three times the starts found an HSE06 state that was over 0.1 eV lower (4% of a typical gap) at 10 of 195 charges, by up to 0.85 eV, though at none in a Mo or W dichalcogenide.", "definitions": "A defect counts as named while its guests stay near their sites and no other atom leaves its own by most of a bond. Other defects of the same atoms, such as swaps, weren't searched in full. Charge transition levels are thermodynamic, between the lowest shapes and spins found at each charge, and include the weakly screened energy of charging a sheet in vacuum. Of the band gaps, only the screened hybrid's and G₀W₀'s have that energy too, so a level just beyond another method's edge (a negative depth) can be inside a free sheet's gap. The screened hybrid's depths can be a few tenths of an eV too large, as its gap is mostly wider than G₀W₀'s and lacks spin–orbit coupling. A substrate or a dielectric would narrow the gap, and make donors and acceptors shallower. A carrier spreads over the cell if its mean weight on the outer half of the atoms is over 60% of that on all. A charge that is only such a carrier isn't counted, and a method that doesn't hold a charge has no value for its levels. A defect that is positive at mid-gap acts as a donor, and one that is negative as an acceptor, while a neutral one may still be a deep trap. There two charges are given where a level lies within 0.1 eV, and a neutral defect's spread carrier counts as given up. The screening length is 2π times the in-plane polarisability. One-electron levels are Kohn–Sham eigenvalues above that method's valence band, aligned by the far atoms with no charge correction. They're among the ten bands on either side of the last filled one, less those that spread over the cell. Without spin or spin–orbit coupling each holds two electrons. HSE06's solid reservoirs have r²SCAN+rVV10's cells, which are scaled to its own minimum unless they hold layers, chains or molecules. In a limit that is rich in one of the host's elements, the monolayer sets the other's, and no further compound is considered. A method in which the monolayer is unstable against its elements has no such limits. Heights count from the bent sheet, and nearest atoms are in Å from the defect's middle, with z along the normal. Moments are Hirshfeld's. A small v is a vacancy.", "notes": ["The bottom of this sheet's conduction band is a weakly bound state near the vacuum level, so depths from it are less sure.", "Sn_B–P_N(+1) bends or strains the whole cell, so its energy depends on the cell's size.", "Sn_B–P_N(0) is counted, in r²SCAN+rVV10 and the runs that start from it, with another shape. There: One Sn lies 1.39 Å along the normal and 0.49 Å sideways from a site of B, with 2 N at 2.08 Å and 1 P at 2.87 Å. One P lies 1.24 Å along the normal and 0.27 Å sideways from a site of N, with 2 B at 1.91 Å and 1 Sn at 2.87 Å. The two sites are 1.45 Å apart. The sheet bends by 0.6 Å across the cell. The Sn and the P are 2.86 Å apart.", "Sn_B–P_N(-1) bends or strains the whole cell, so its energy depends on the cell's size.", "In r²SCAN+rVV10 the level to the charge +2 lies well inside the valence band, and isn't listed.", "At the charge -2, r²SCAN+rVV10 didn't hold a further electron at the defect."], "host_values": {"lattice_constants_Å": {"HSE06": [2.495], "r²SCAN+rVV10": [2.499], "rev-vdW-DF2": [2.509]}, "bonds_in_HSE06_Å": {"B–N": [1.44]}, "band_gap_eV": {"HSE06": 5.67, "screened hybrid": 7.72, "r²SCAN+rVV10": 5.21, "rev-vdW-DF2": 4.36, "r²SCAN+rVV10 with spin–orbit coupling": 5.21, "G₀W₀ from r²SCAN, on HSE06's structure": 7.34}, "valence_band_from_the_vacuum_eV": {"HSE06": -6.57, "screened hybrid": -7.85, "r²SCAN+rVV10": -6.04, "rev-vdW-DF2": -5.97, "r²SCAN+rVV10 with spin–orbit coupling": -6.04}, "static_screening_length_in_r²SCAN+rVV10_Å": 8.6, "formation_energy_eV_per_formula_unit": {"HSE06": -2.67, "r²SCAN+rVV10": -2.69, "rev-vdW-DF2": -2.55}}, "formation_energy_when_neutral_eV": {"caution": "Some of these results are doubtful; see the notes after them.", "from α-Sn, black P, α-B and N₂ gas": {"HSE06": 8.45, "r²SCAN+rVV10": 8.36, "rev-vdW-DF2": 7.98}, "on the two limits": "They are lower bounds, since a guest's own compounds with the host's elements may form first, which can raise them by several eV.", "B-rich, with Sn from α-Sn and P from black P": {"HSE06": 5.78, "r²SCAN+rVV10": 5.67, "rev-vdW-DF2": 5.43}, "N-rich, with Sn from α-Sn and P from black P": {"HSE06": 5.78, "r²SCAN+rVV10": 5.67, "rev-vdW-DF2": 5.43}, "notes_on_the_results": {"caution": ["At the charge 0, r²SCAN+rVV10 has another shape or spin than HSE06, and rev-vdW-DF2 starts from that. The defect bends or strains the whole cell, so its energies depend on the cell's size, and a substrate would change them."]}}, "energy_to_part_it_into_its_two_neutral_defects_eV": {"HSE06": 1.72, "r²SCAN+rVV10": 1.72, "rev-vdW-DF2": 1.83}, "charge_with_the_Fermi_level_at_mid_gap": {"HSE06": "0", "screened hybrid": "0", "r²SCAN+rVV10": "0 or -1", "rev-vdW-DF2": "0"}, "charges_stable_within_the_gap": {"HSE06": [1, 0, -1], "screened hybrid": [1, 0, -1]}, "charge_transition_levels": [{"transition": "(+1/0)", "caution": "Some of these results are doubtful; see the notes after them.", "from_the_vacuum_eV": {"HSE06": -5.38, "screened hybrid": -5.57, "r²SCAN+rVV10": -5.44, "rev-vdW-DF2": -5.44, "r²SCAN+rVV10 with spin–orbit coupling": -5.44}, "above_the_valence_band_eV": {"HSE06": 1.19, "screened hybrid": 2.27, "r²SCAN+rVV10": 0.61, "rev-vdW-DF2": 0.53, "r²SCAN+rVV10 with spin–orbit coupling": 0.6}, "below_the_conduction_band_eV": {"HSE06": 4.48, "screened hybrid": 5.45, "r²SCAN+rVV10": 4.6, "rev-vdW-DF2": 3.83, "r²SCAN+rVV10 with spin–orbit coupling": 4.6}, "notes_on_the_results": {"caution": ["At the charge 0, r²SCAN+rVV10 has another shape or spin than HSE06, and rev-vdW-DF2 starts from that."]}}, {"transition": "(0/-1)", "caution": "Some of these results are doubtful; see the notes after them.", "from_the_vacuum_eV": {"HSE06": -3.51, "screened hybrid": -3.53, "r²SCAN+rVV10": -3.46, "rev-vdW-DF2": -3.58, "r²SCAN+rVV10 with spin–orbit coupling": -3.46}, "above_the_valence_band_eV": {"HSE06": 3.05, "screened hybrid": 4.32, "r²SCAN+rVV10": 2.58, "rev-vdW-DF2": 2.39, "r²SCAN+rVV10 with spin–orbit coupling": 2.58}, "below_the_conduction_band_eV": {"HSE06": 2.61, "screened hybrid": 3.4, "r²SCAN+rVV10": 2.63, "rev-vdW-DF2": 1.97, "r²SCAN+rVV10 with spin–orbit coupling": 2.63}, "notes_on_the_results": {"caution": ["At the charge 0, r²SCAN+rVV10 has another shape or spin than HSE06, and rev-vdW-DF2 starts from that."]}}], "agreement_of_the_methods": "HSE06, r²SCAN+rVV10 and rev-vdW-DF2 agree on the sign of the formation energy from the elements, and span 0.47 eV, or 6% of the largest. HSE06, screened hybrid, r²SCAN+rVV10 and rev-vdW-DF2 agree on its charge at mid-gap, though a level lies close to there. From the vacuum, the 4 functionals' (+1/0) levels span 0.19 eV, or 3% of HSE06's gap. From the vacuum, the 4 functionals' (0/-1) levels span 0.12 eV, or 2% of HSE06's gap.", "states": [{"charge": 1, "method": "HSE06", "net_spin_μB": 0, "structure": "One Sn lies 1.73 Å along the normal and 0.30 Å sideways from a site of B, with 2 N at 2.07 and 2.32 Å and 1 P at 2.74 Å. One P lies 0.89 Å along the normal and 0.61 Å sideways from a site of N, with 2 B at 1.91 and 2.09 Å, 1 N at 1.92 Å and 1 Sn at 2.74 Å. The two sites are 1.44 Å apart. The sheet bends by 0.9 Å across the cell. The Sn and the P are 2.74 Å apart.", "Bader_charges_e": ["Sn +1.20", "P +0.02"], "one_electron_levels_in_the_gap_eV": {"HSE06": ["2.76: empty, 45% on Sn, 20% on N, 19% on B, 17% on P", "3.58: empty, 31% on Sn, 25% on N, 23% on B, 20% on P", "4.19: empty, 41% on Sn, 23% on B, 22% on N, 14% on P", "4.91: empty, 51% on B, 21% on N, 15% on Sn, 13% on P", "5.26: empty, 65% on B, 21% on N, 11% on P", "5.52: empty, 66% on B, 26% on N, 6% on Sn", "5.66: empty, 47% on B, 31% on N, 19% on Sn"], "r²SCAN+rVV10 with spin–orbit coupling": ["1.98 (×2): empty", "2.71 (×2): empty", "3.49 (×2): empty", "4.19 (×2): empty", "4.49 (×2): empty", "4.81 (×2): empty", "4.99 (×2): empty", "5.12 (×2): empty"]}, "charge_correction_eV": 0.92, "nearest_atoms": ["Sn 0.13 -0.39 -1.83", "P 0.00 0.21 0.84", "N 1.15 -1.15 0.11", "B -1.41 1.41 -0.12", "B 1.34 1.52 0.54", "N -1.43 -1.41 -0.93", "N -1.29 2.84 0.06", "B 1.11 -2.69 0.04", "N 1.22 2.94 0.45", "B -1.37 -2.78 -0.50", "N -2.59 0.77 -0.55", "B 2.51 -0.56 0.21", "N 2.56 0.85 0.32", "B -2.64 -0.69 -0.70", "N -0.10 -3.43 -0.20", "B -0.05 3.62 0.27"], "next_states_found": [{"higher_by_eV": {"HSE06": 0.63}, "net_spin_μB": 0, "structure": "One Sn lies 1.20 Å along the normal and 0.06 Å sideways from a site of B, with 2 N at 1.94 Å and 1 P at 2.31 Å. One P lies 1.76 Å along the normal and 0.76 Å sideways from a site of N, with 2 B at 2.01 Å and 1 Sn at 2.31 Å. The two sites are 1.45 Å apart. The sheet bends by 1.1 Å across the cell. The Sn and the P are 2.31 Å apart."}]}, {"charge": 0, "method": "HSE06", "net_spin_μB": 1, "structure": "One Sn lies 1.62 Å along the normal and 0.37 Å sideways from a site of B, with 2 N at 2.03 Å and 1 P at 2.42 Å. One P lies 1.67 Å along the normal and 0.61 Å sideways from a site of N, with 2 B at 1.94 Å and 1 Sn at 2.42 Å. The two sites are 1.44 Å apart. The sheet bends by 1.0 Å across the cell. The Sn and the P are 2.42 Å apart.", "largest_moments_μB": ["Sn 0.60", "P 0.16", "N 0.05", "N 0.05"], "Bader_charges_e": ["Sn +1.31", "P -0.66"], "one_electron_levels_in_the_gap_eV": {"HSE06": ["0.84: up, filled, 47% on Sn, 25% on N, 17% on P, 11% on B", "5.08: up, empty, 68% on B, 17% on N, 13% on P", "5.53: up, empty, 38% on Sn, 28% on B, 23% on N, 12% on P", "0.10: down, filled, 87% on N, 12% on B", "2.64: down, empty, 56% on Sn, 17% on N, 16% on P, 11% on B", "5.10: down, empty, 68% on B, 17% on N, 14% on P"], "r²SCAN+rVV10 with spin–orbit coupling": ["0.11: filled", "0.81: filled", "2.08: empty", "3.66: empty", "3.88: empty", "4.76 (×2): empty", "5.05: empty", "5.10: empty"]}, "nearest_atoms": ["Sn 0.00 -1.15 -2.52", "P 0.00 1.27 -2.54", "B -1.40 1.51 -1.21", "B 1.40 1.51 -1.21", "N 1.43 -1.62 -1.17", "N -1.43 -1.62 -1.17", "N -1.27 2.84 -0.65", "N 1.27 2.84 -0.65", "B -1.30 -2.97 -0.72", "B 1.30 -2.97 -0.72", "N -2.55 0.67 -0.93", "N 2.55 0.67 -0.93", "B -2.57 -0.81 -0.88", "B 2.57 -0.81 -0.88", "B 0.00 3.54 -0.54", "N 0.00 -3.66 -0.67"], "next_states_found": [{"higher_by_eV": {"HSE06": 0.04}, "net_spin_μB": 1, "structure": "One Sn lies 1.40 Å along the normal and 0.45 Å sideways from a site of B, with 2 N at 2.08 Å and 1 P at 2.88 Å. One P lies 1.23 Å along the normal and 0.27 Å sideways from a site of N, with 2 B at 1.91 Å and 1 Sn at 2.88 Å. The two sites are 1.45 Å apart. The sheet bends by 0.5 Å across the cell. The Sn and the P are 2.87 Å apart."}, {"higher_by_eV": {"HSE06": 0.89}, "net_spin_μB": 1, "structure": "One Sn lies 1.96 Å along the normal and 0.24 Å sideways from a site of B, with 2 N at 2.13 and 2.45 Å. One P lies 0.91 Å along the normal and 0.61 Å sideways from a site of N, with 2 B at 1.90 and 2.02 Å and 1 N at 1.94 Å. The two sites are 1.44 Å apart. The sheet bends by 0.8 Å across the cell. The Sn and the P are 3.05 Å apart."}]}, {"charge": -1, "method": "HSE06", "net_spin_μB": 0, "structure": "One Sn lies 1.88 Å along the normal and 0.59 Å sideways from a site of B, with 2 N at 2.13 Å and 1 P at 2.52 Å. One P lies 1.58 Å along the normal and 0.46 Å sideways from a site of N, with 2 B at 1.90 Å and 1 Sn at 2.52 Å. The two sites are 1.44 Å apart. The sheet bends by 1.0 Å across the cell. The Sn and the P are 2.51 Å apart.", "Bader_charges_e": ["Sn +0.97", "P -0.72"], "one_electron_levels_in_the_gap_eV": {"HSE06": ["0.09: filled, 82% on N, 15% on B", "0.30: filled, 61% on N, 24% on B, 15% on P", "0.49: filled, 79% on N, 13% on B", "1.17: filled, 80% on N, 17% on B", "1.34: filled, 44% on P, 23% on N, 17% on Sn, 16% on B", "2.26: filled, 46% on Sn, 26% on P, 15% on N, 12% on B"], "r²SCAN+rVV10 with spin–orbit coupling": ["0.10 (×4): filled", "0.30 (×2): filled", "0.51 (×2): filled", "1.18 (×2): filled", "1.25 (×2): filled", "2.01 (×2): filled"]}, "charge_correction_eV": 0.98, "nearest_atoms": ["Sn 0.00 -1.28 -2.82", "P 0.00 1.21 -2.50", "B -1.37 1.59 -1.25", "B 1.37 1.59 -1.25", "N -1.42 -1.52 -1.24", "N 1.42 -1.52 -1.24", "N -1.27 2.93 -0.66", "N 1.27 2.93 -0.66", "B 1.30 -2.85 -0.77", "B -1.30 -2.85 -0.77", "B 2.53 -0.72 -0.93", "B -2.53 -0.72 -0.93", "N 2.55 0.77 -0.97", "N -2.55 0.77 -0.97", "B 0.00 3.62 -0.55", "N 0.00 -3.57 -0.70"]}], "lowest_neutral_shapes_of_the_search": [{"method": "r²SCAN+rVV10, roughly, in the small cell", "above_the_lowest_eV": 0.0, "net_spin_μB": 1, "structure": "One Sn lies 1.38 Å along the normal and 0.48 Å sideways from a site of B, with 2 N at 2.08 Å and 1 P at 2.87 Å. One P lies 1.25 Å along the normal and 0.25 Å sideways from a site of N, with 2 B at 1.91 Å and 1 Sn at 2.87 Å. The two sites are 1.44 Å apart. The sheet bends by 0.5 Å across the cell. The Sn and the P are 2.87 Å apart."}, {"method": "r²SCAN+rVV10, roughly, in the small cell", "above_the_lowest_eV": 0.15, "net_spin_μB": 1, "structure": "One Sn lies 1.63 Å along the normal and 0.37 Å sideways from a site of B, with 2 N at 2.03 Å and 1 P at 2.43 Å. One P lies 1.67 Å along the normal and 0.62 Å sideways from a site of N, with 2 B at 1.94 Å and 1 Sn at 2.43 Å. The two sites are 1.45 Å apart. The sheet bends by 0.6 Å across the cell. The Sn and the P are 2.43 Å apart."}, {"method": "r²SCAN+rVV10, roughly, in the small cell", "above_the_lowest_eV": 0.9, "net_spin_μB": 1, "structure": "One Sn lies 2.54 Å along the normal and 1.08 Å sideways from a site of B, with 1 N at 2.42 Å and 1 P at 2.54 Å. From it, that site's other neighbours are 1 N at 3.52 Å. One P lies 0.39 Å along the normal and 0.68 Å sideways from a site of N, with 2 N at 1.86 and 2.02 Å, 2 B at 1.91 and 1.96 Å and 1 Sn at 2.54 Å. The two sites are 1.44 Å apart. The sheet bends by 0.3 Å across the cell. The Sn and the P are 2.55 Å apart."}], "run_times": ["r²SCAN+rVV10 single point in our DFT code (50 atoms): 9 s on 4 vCPUs (AMD EPYC).", "r²SCAN+rVV10 rough relaxations of the search, up to eight in turn, in our DFT code, 17 runs (50 atoms): 62 to 9,114 s each on 4 vCPUs (AMD EPYC 9755).", "relaxations with a learned potential, and not DFT (50 atoms): 11 s on one shared H100.", "r²SCAN+rVV10 single point in our DFT code, 5 runs (162 atoms): 28 to 151 s each on 16 vCPUs (AMD EPYC, AMD EPYC 9755).", "r²SCAN+rVV10 relaxation in our DFT code, 8 runs (162 atoms): 188 to 1,160 s each on 16 vCPUs (AMD EPYC 9755, Intel Xeon 6975P-C).", "HSE06 single point in our DFT code (162 atoms): 16 s on one H200.", "HSE06 relaxation in our DFT code, 8 runs (162 atoms): 19 to 39 s each on one H100.", "HSE06 search for a lower electronic state in our DFT code, 4 runs (162 atoms): 28 to 35 s each on one H100.", "r²SCAN+rVV10 search for a lower electronic state in our DFT code, 4 runs (162 atoms): 193 to 366 s each on 16 vCPUs (AMD EPYC 9755).", "screened hybrid single point in our DFT code (162 atoms): 33 s on one H200.", "screened hybrid single point with a search for a lower electronic state in our DFT code, 3 runs (162 atoms): 40 to 97 s each on one H100.", "rev-vdW-DF2 single point in our DFT code (162 atoms): 27 s on 16 vCPUs (AMD EPYC).", "rev-vdW-DF2 relaxation with a search for a lower electronic state in our DFT code, 3 runs (162 atoms): 249 to 349 s each on 16 vCPUs (AMD EPYC 9755).", "r²SCAN+rVV10 spin–orbit single point in our DFT code (162 atoms): 14 s on one H200.", "r²SCAN+rVV10 spin–orbit single point with a search for a lower electronic state in our DFT code, 3 runs (162 atoms): 12 to 22 s each on one H100."]}